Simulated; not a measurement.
{"formula": "C18H14CuN8O8S2", "space_group": "P-1", "property": "Bader charges", "method": {"name": "r²SCAN+rVV10, with Bader's analysis of the density", "program": "our DFT code", "known_error": "In our tests on over 100 crystals, our DFT code's and VASP's mean charges of an element differed by 0.01 e in the median, and by about 0.3 e at most, in perchlorates, where our DFT code's match a calculation with all the electrons."}, "notes": ["Sites are numbered by element in the order of the structure's list, and are given only where an element's atoms differ by 0.05 e or more.", "A Bader charge is not an oxidation state: in a salt it's usually smaller, and in an alloy it also counts how the atoms share the space.", "Our own script averages the atoms' charges, and gives any maximum of the density on a bond between two like atoms of a non-metal or metalloid to those atoms.", "The remaining notes are on the crystal's structure and ground state.", "r²SCAN binds monovalent Cu in oxides too weakly against divalent Cu and the metal, by about 0.1 eV for each Cu atom in our test against measurement. So it makes Cu₂O unstable against CuO and Cu, though the real one is stable.", "Without a U, the gap in r²SCAN+rVV10 of a compound with moments on an open d shell can be several times too narrow.", "r²SCAN+rVV10 can choose the wrong magnetic order, or give one to a crystal that really has none."], "caution": "The crystal's structure or ground state is in some doubt; see the notes after the results.", "structure": {"cell": {"a": 6.318, "b": 7.949, "c": 10.889, "alpha": 72.01, "beta": 85.49, "gamma": 83.35}, "sites": [["Cu", "1a", 0, 0, 0], ["C", "2i", 0.0832, 0.4719, 0.6945], ["C", "2i", 0.1067, 0.453, 0.354], ["C", "2i", 0.1079, 0.748, 0.5151], ["C", "2i", 0.1892, 0.3043, 0.0324], ["C", "2i", 0.3344, 0.0159, 0.7286], ["C", "2i", 0.3329, 0.3733, 0.09], ["C", "2i", 0.3488, 0.829, 0.1391], ["C", "2i", 0.3529, 0.0232, 0.1247], ["C", "2i", 0.4959, 0.0949, 0.1813], ["O", "2i", 0.1463, 0.0187, 0.7735], ["O", "2i", 0.1931, 0.7938, 0.0848], ["O", "2i", 0.3987, 0.0866, 0.6137], ["O", "2i", 0.489, 0.7194, 0.1976], ["N", "2i", 0.0918, 0.2968, 0.4537], ["N", "2i", 0.1587, 0.8901, 0.4206], ["N", "2i", 0.2018, 0.1308, 0.0509], ["N", "2i", 0.4854, 0.27, 0.163], ["H", "2i", 0.0509, 0.9434, 0.3495], ["H", "2i", 0.0653, 0.3853, 0.9714], ["H", "2i", 0.1186, 0.3479, 0.7684], ["H", "2i", 0.2181, 0.2212, 0.5082], ["H", "2i", 0.2605, 0.5025, 0.3227], ["H", "2i", 0.3177, 0.9094, 0.4033], ["H", "2i", 0.3228, 0.5148, 0.0777], ["S", "2i", 0.2877, 0.5964, 0.6136]], "relaxed_in": "r²SCAN+rVV10", "starting_structure": "a measured one from the Crystallography Open Database"}, "values": {"mean_charges_e": {"Cu": 1.21, "C": 0.78, "O": -1.24, "N": -1.31, "H": 0.31, "S": 0.38}, "charges_of_unlike_sites_e": {"C1": -0.2, "C2": 0.41, "C3": 1.02, "C4": 0.56, "C5": 1.82, "C6": 0.59, "C7": 1.77, "C8": 0.51, "C9": 0.57, "O1": -1.27, "O2": -1.21, "O3": -1.26, "O4": -1.24, "N1": -1.36, "N2": -1.34, "N3": -1.31, "N4": -1.23, "H1": 0.51, "H2": 0.11, "H3": 0.17, "H4": 0.55, "H5": 0.16, "H6": 0.52, "H7": 0.14}, "mean_basin_volumes_Å3": {"Cu": 9.9, "C": 8.1, "O": 16.3, "N": 14.7, "H": 3.9, "S": 25.4}}, "ground_state": {"method": "r²SCAN+rVV10", "program": "our DFT code", "energy_above_hull_meV_per_atom": 223, "magnetic_order": "ferromagnetic", "kind_of_order_is_decided_in_this_method": false}, "notes_on_the_results": {"notes": ["The remaining notes are on the crystal's structure and ground state.", "The magnetic order is undecided, since the lowest states are too close to rank with confidence."]}, "run_times": {"this_property": ["Our DFT code, r²SCAN+rVV10 single point with Bader charges (51 atoms, 90 k-points, spin-polarised): 62 s on 16 vCPUs (AMD EPYC)."]}}